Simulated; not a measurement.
{"formula": "Sr3Ti2MoO9", "space_group": "C2/m", "property": "dielectric response", "method": {"name": "r²SCAN+U (U = 1.4 eV on Ti and 2.7 eV on Mo) finite displacements for the vibrations and the Born charges, by forces and Berry phases, and PBEsol+U (U = 4.38 eV on Mo) perturbation theory for the electronic permittivity, at 0 K, in its magnetic order and averaged over that order's domains", "program": "dft", "known_error": "In our tests on magnetic insulators, nearly all with a U, PBEsol's electronic permittivity on its own structures was typically 17% above the measured one (17 crystals, whose mean errors ran from 5 to 40%), and in CrN, where it stood in as it does here, both permittivities were about 35% above those of one measured film, but no tested crystal had a moment on a 4d or 5d metal."}, "notes": ["The indices and the reflectance, at normal incidence, hold well below the gap and above the vibrations, and the polarisability is by Clausius and Mossotti's relation. A single permittivity is a mean over directions, and the single index and the reflectance follow from the mean electronic permittivity. The principal indices are listed lowest first, and the birefringence is their spread.", "Tensors have x along a and y in the plane of a and b, and a Born tensor is that of the atom at its site's listed position, with a row for each direction of the field. An element's sites are numbered in the structure's order.", "The listed frequencies are harmonic, at Γ and transverse, with each degenerate set given once. Stability away from Γ wasn't calculated.", "The remaining notes are on the crystal's structure and ground state.", "The gap in r²SCAN+U may be too narrow, but a U on Mo or W can also open a gap in a crystal that is really a metal.", "r²SCAN+U can choose the wrong magnetic order, or give one to a crystal that really has none.", "With a U, an order of the d orbitals can distort a crystal far more than it really does."], "caution": "Some of these results are doubtful; see the notes after them.", "values": {"static_permittivity": 77.6, "electronic_permittivity": 7.07, "ionic_permittivity": 70.5, "refractive_index": 2.66, "principal_refractive_indices": [2.645, 2.65, 2.68], "birefringence": 0.035, "reflectance_below_the_gap": 0.205, "electronic_polarisability_Å3_per_formula_unit": 29.5, "static_permittivity_tensor": [[62.9, 0, 19.2], [0, 95.5, 0], [19.2, 0, 74.4]], "electronic_permittivity_tensor": [[7.13, 0, -0.08], [0, 7.0, 0], [-0.08, 0, 7.08]], "born_charges_e": [{"site": "Sr1", "mean": 2.56, "tensor": [[2.55, 0, 0.07], [0, 2.51, 0], [-0.04, 0, 2.61]]}, {"site": "Sr2", "mean": 2.56, "tensor": [[2.56, 0, -0.02], [0, 2.59, 0], [0.03, 0, 2.52]]}, {"site": "Ti", "mean": 7.12, "tensor": [[7.06, 0, -0.07], [0, 7.09, 0], [0.05, 0, 7.22]]}, {"site": "Mo", "mean": 5.42, "tensor": [[4.72, 0, 1.02], [0, 6.22, 0], [1.05, 0, 5.33]]}, {"site": "O1", "mean": -3.21, "tensor": [[-4.26, 0, 1.42], [0, -2.05, 0], [1.89, 0, -3.32]]}, {"site": "O2", "mean": -3.17, "tensor": [[-2.46, 0.92, -0.75], [1.04, -3.76, 1.41], [-0.99, 1.64, -3.29]]}, {"site": "O3", "mean": -2.83, "tensor": [[-4.0, 0, 1.67], [0, -1.74, 0], [1.38, 0, -2.75]]}, {"site": "O4", "mean": -3.03, "tensor": [[-2.33, -1.09, -1.04], [-1.07, -3.76, -1.49], [-0.96, -1.4, -3.0]]}], "infrared_active_frequencies_cm-1": [95, 100, 108, 113, 113, 114, 122, 125, 136, 194, 197, 258, 262, 274, 283, 316, 319, 325, 410, 415, 449, 512, 518, 554, 562, 564, 817], "permittivity_that_each_adds": [11.0, 8.41, 1.21, 7.78, 0.09, 1.84, 6.46, 3.91, 3.3, 6.92, 6.74, 3.63, 1.94, 0.4, 4.37, 0.11, 0.08, 0.02, 0.02, 0.01, 0.08, 0.11, 0.04, 0.68, 0.68, 0.68, 0.0], "other_optical_frequencies_cm-1": [91, 104, 110, 113, 117, 126, 328, 336, 370, 393, 410, 460, 580, 630, 816], "highest_polar_longitudinal_frequency_cm-1": 817}, "structure": {"cell": {"a": 9.687, "b": 5.559, "c": 6.848, "beta": 90.68}, "sites": [["Sr", "2a", 0, 0, 0], ["Sr", "4i", 0.3334, 0, 0.6704], ["Ti", "4i", 0.3325, 0, 0.164], ["Mo", "2c", 0, 0, 0.5], ["O", "2b", 0, 0.5, 0], ["O", "4e", 0.25, 0.25, 0], ["O", "4i", 0.1739, 0, 0.3296], ["O", "8j", 0.0809, 0.2522, 0.6713]], "relaxed_in": "r²SCAN+U (U = 1.4 eV on Ti and 2.7 eV on Mo)", "starting_structure": "a calculated one from the Alexandria database"}, "ground_state": {"method": "r²SCAN+U", "program": "dft", "energy_above_hull_meV_per_atom": 7, "magnetic_order": "antiferromagnetic"}, "notes_on_the_results": {"notes": ["Perturbation theory here doesn't take r²SCAN with spin, so the electronic permittivity is PBEsol+U's, on the same structure. HSE06 gave no electronic permittivity. The response to a field didn't converge with the k-points of our usual mesh, and no finer one was run. So PBEsol stood in for HSE06, with a U of 4.38 eV on Mo. In our tests PBEsol+U's value was 8 to 34% above HSE06's in seven magnets, and 81% in one with a narrow gap, so it doesn't compare well with another crystal's in HSE06.", "Of the 70.5 that the ions add to the mean permittivity, 11.0 comes from the vibration at 95 cm⁻¹ (kinetic energy 86% O), 8.41 from that at 100 cm⁻¹ (59% Sr and 35% O) and 7.78 from that at 113 cm⁻¹ (57% Sr and 43% O). The polar vibrations' mean frequency, weighted by what each adds and taken over inverse squares, is 128 cm⁻¹.", "The lowest optical vibration's kinetic energy is 93% O, and the highest one's 97% O.", "With so narrow a gap the electronic permittivity can be far off.", "Whether it has a gap depends on its magnetic state, since it is a metal in at least one other that was tried.", "The structure's symmetry forbids piezoelectricity.", "For comparison, the crystal was relaxed again and calculated wholly in PBEsol, with a U of 4.38 eV on Mo. Its volume there is 1.5% smaller. Its gap on the k-mesh is then 0.36 eV. That gives a mean electronic permittivity of 7.27 and a static one of 83.5, with the lowest vibration at 75 cm⁻¹. That relaxation, and any run in PBEsol with phonons or Berry phases, count in this record's times, but not in its values.", "A separate calculation in HSE06, on the structure that is given, and free to go on to a finer k-mesh, gave a mean electronic permittivity of 6.03.", "The remaining notes are on the crystal's structure and ground state.", "The crystal's relaxation began in space group P-3m1 with 15 atoms in the primitive cell, and didn't keep that symmetry."]}, "run_times": {"this_property": ["r²SCAN+U finite-difference Γ-point phonons with their ground state (30 atoms, 120 k-points, spin-polarised): 54 min on 16 vCPUs (AMD EPYC).", "r²SCAN+U single point with Berry-phase polarisation, 46 runs (30 atoms, 175 k-points, spin-polarised): 47 s to 3.3 min each on 16 vCPUs, summing to 1.8 h.", "HSE06 single point (30 atoms, 24 k-points, spin-polarised): 36 min on 16 vCPUs (AMD EPYC).", "HSE06 DFPT permittivity and Born charges with their ground state (30 atoms, 24 k-points, spin-polarised): 73 min on 32 vCPUs (Intel Xeon).", "PBEsol+U single point, 7 runs (30 atoms, spin-polarised): from 10 s (24 k-points) to 34 s (144 k-points) on 16 vCPUs (AMD EPYC), summing to 2.0 min.", "PBEsol+U search for the lowest filling of the orbitals (30 atoms, 8 k-points, spin-polarised, light settings): 85 s on 4 vCPUs (AMD EPYC).", "PBEsol+U single point with band energies, 6 runs (30 atoms, 120 k-points, spin-polarised): from 29 s (bands at 15 k-points) to 80 s (bands at 217 k-points) on 16 vCPUs (AMD EPYC), summing to 4.9 min.", "PBEsol+U DFPT permittivity and Born charges with their ground state (30 atoms, 120 k-points, further k-points of its own for the field's response, spin-polarised): 8.7 min on 16 vCPUs (AMD EPYC).", "PBEsol+U relaxation, 2 runs (30 atoms, spin-polarised): 34 s (120 k-points, 2 steps) and 49 s (64 k-points, 9 steps) on 16 vCPUs (AMD EPYC).", "PBEsol+U DFPT Γ-point phonons, permittivity and Born charges with their ground state (30 atoms, 120 k-points, 144-point k-mesh for the field's response in a reduced basis, spin-polarised): 2.8 h on 32 vCPUs (AMD EPYC).", "Together these used 186 vCPU-hours."]}}